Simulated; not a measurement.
{"formula": "Li3Ga2", "space_group": "R-3m", "property": "plasma frequency and Fermi velocity", "method": {"name": "r²SCAN", "program": "The DFT code and BoltzTraP2 26.3.1", "known_error": "In our tests on 28 metals, its plasma frequencies missed the measured ones by 13% in the median and were mostly too high, most of all in the magnets Fe and FeSn, at 1.7 and 2.6 times the measured."}, "notes": ["BoltzTraP2 interpolated the bands from 280 irreducible k-points. The sums over the Fermi surface are at 300 K, without spin–orbit coupling. The plasma frequency is Drude's, unscreened. All electrons are taken to have one mean free path λ, which isn't calculated. Correlations that make electrons heavier are left out."], "values": {"plasma_frequency_eV": 5.72, "rms_fermi_velocity_1e5_m_per_s": 10.3, "resistivity_times_mean_free_path_1e-16_ohm_m2": 15.6, "lowest_plasma_frequency_eV": 5.27, "highest_plasma_frequency_eV": 5.93, "resistivity_times_mean_free_path_along_best_axis_1e-16_ohm_m2": 14.5, "resistivity_times_mean_free_path_along_worst_axis_1e-16_ohm_m2": 18.1}, "structure": {"cell": {"a": 4.321, "c": 13.802}, "sites": [["Li", "3a", 0, 0, 0], ["Li", "6c", 0, 0, 0.4039], ["Ga", "6c", 0, 0, 0.199]], "relaxed_in": "r²SCAN", "starting_structure": "a measured one from the Crystallography Open Database"}, "ground_state": {"method": "r²SCAN", "program": "dft", "energy_above_hull_meV_per_atom": 0, "magnetic_order": "none"}, "notes_on_the_results": {"notes": ["The plasma frequency is 5.93 eV in the ab plane and 5.27 along c, with a root mean square of 5.72. On their own k-mesh, these sums have 0.18 states per eV and atom at the Fermi level.", "The resistivity times λ is 14.5 × 10⁻¹⁶ Ω m² in the ab plane and 18.1 along c, with a harmonic mean of 15.6."]}, "run_times": {"this_property": ["r²SCAN single point with band energies, 3 runs (5 atoms, 675 k-points): from 10 s (bands at 280 k-points) to 16 s (bands at 146 k-points) on 4 vCPUs, summing to 36 s.", "BoltzTraP2, band interpolation and Boltzmann transport, 2 runs (5 atoms, 3 bands): 7 s (146 irreducible k-points) and 8 s (280 irreducible k-points) on 4 vCPUs.", "Together these used 3.4 vCPU-minutes."]}}